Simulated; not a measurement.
{"title": "SiH₄(g) + Cl* → H* + SiH₃Cl(g), at a surface Si atom on Cl-covered Si₀.₇₅Ge₀.₂₅(001)-2×1, strained to the lattice of Si (−1.0%)", "sort": "exchange with a surface group", "process": "epitaxy on Si₀.₇₅Ge₀.₂₅ from the vapour, or its doping, pretreatment or contamination", "equation": "SiH₄(g) + Cl* → H* + SiH₃Cl(g)", "surface": "Cl-covered Si₀.₇₅Ge₀.₂₅(001)-2×1, strained to the lattice of Si (−1.0%): rows of dimers, eight to a cell. Each dangling bond bears Cl. The site is a surface Si atom. In the equation, * marks a group on the surface.", "molecules": ["silane"], "series": [{"series": "exchange with a surface group, as the crystal changes (reaction: SiH₄(g) + Cl* → H* + SiH₃Cl(g); face: (001)-2×1; cover of the other sites: Cl; strain: that of growth on Si; at a surface Si atom)", "what_changes": "the crystal", "here": "Si₀.₇₅Ge₀.₂₅"}, {"series": "exchange with a surface group, as the reaction changes (crystal: Si₀.₇₅Ge₀.₂₅; face: (001)-2×1; cover of the other sites: Cl; strain: that of growth on Si; at a surface Si atom)", "what_changes": "the reaction", "here": "SiH₄(g) + Cl* → H* + SiH₃Cl(g)"}], "method": {"slab": "The slab has 7 atomic layers, and was built, before its strain, at the weighted mean of the r²SCAN+rVV10 lattice constants of Si and Ge. Its atoms are in one fixed random arrangement, apart from the site's, and other arrangements would give other values. Its lowest two layers are held, as is the underside's ending of H. The top's reconstruction and cover were chosen, and weren't tested against others. For this record DFT relaxed all but the 64 held atoms of the slab's 160 (Ge₂₇Si₈₅H₃₂Cl₁₆), in a periodic cell of 15.37 by 15.37 Å at 90° (2.36 nm²) that is 27.5 Å high.", "dft": "Plane-wave PAW DFT in our DFT code, with a cutoff of 510 eV (around which the plane waves fade out), the single k-point (0.25, 0.25), Gaussian smearing of 0.02 eV and a dipole correction. Each gas is one molecule in a box, at the same cutoff. Structures were converged on r²SCAN+rVV10's own forces, to 0.03 eV/Å unless a doubt says otherwise, by our optimiser, in which a learned potential only chooses the next point. Each energy is then a single point with a search for lower electronic states, magnetic ones included. The values in HSE06-D3(BJ), rev-vdW-DF2, RPBE and ωB97M-V are such single points on r²SCAN+rVV10's structures, and not those methods' own minima or saddles. RPBE has no dispersion term, so can put a state that dispersion binds, as it does a large adsorbed molecule, far too high.", "search": "Paths were searched with the potential PET-MAD (PET-MAD-S 1.6, learned from r²SCAN without spin), with D3(BJ) added. From 1 choice of reacting atoms it relaxed 112 poses with the bonds half made, tried to climb from 16 of them to saddles, and drove the bonds from 10 other starts, and found 9 paths, repeats included. One of the lowest paths was then tried in DFT. Each saddle has a negative curvature in DFT, and was followed down on both sides. A lower path, or another reaction altogether, may exist. Any barrier between the gas and the path's start wasn't searched for in DFT.", "clusters": "A value “on a cluster” is the slab's in ωB97M-V, plus the named method's less ωB97M-V's on H13ClGeSi4, which is cut from each structure around the reacting atoms, with H on its 9 cut bonds. A gas is its own cluster. Those runs are our DFT code's, all-electron and scalar-relativistic, with the functionals in x2c-TZVPPall with added diffuse functions, and with no counterpoise correction. CCSD(T) is on restricted Hartree–Fock orbitals, with a frozen core and frozen natural orbitals, in x2c-TZVPPall, and MP2 adds the step to x2c-QZVPPall with diffuse functions, without extrapolating. Whatever the cluster leaves out, such as most of a molecule's binding by dispersion, stays the hybrid's. As a test of the cut, the change from r²SCAN+rVV10 to ωB97M-V in the barrier differs by 0.07 eV between cluster and slab, or 5% of that value.", "zero_point_terms": "They are harmonic, from the vibrations of 10 atoms at and around the reacting bonds, with all the others held. Each is for r²SCAN+rVV10's own states, and needn't suit a method whose value is between others.", "warnings": "The optimiser's points go through the program's interface for dynamics, which can warn of a trajectory's energy whenever the search jumps to an unrelated structure. A real change of electronic state at a given structure shows against its single point, and is then listed as a doubt."}, "known_errors": ["This sort of step hasn't been checked against measurements. Where 17 of our saddles' energies from the gas were set against experiments, mostly for small molecules on silicon and metals, r²SCAN+rVV10 was off by 0.38 eV on average (70% of their mean size), and too low in 16. On the same structures the error was 0.30 eV (55%) in rev-vdW-DF2, 0.28 eV (51%) in RPBE.", "In 94 random steps of this kind, a second search with two to four times the tries found a path more than 0.1 eV lower, or one with no barrier, in 6, where barriers averaged 1.0 eV. Six slower ones hadn't ended, and neither search can find a mechanism that wasn't among its routes.", "On our structures, mostly of non-metals, VASP's single points repeated 133 of r²SCAN+rVV10's barriers to 0.008 eV on average (1% of their mean size), and 159 reaction energies to 0.012 eV (1%). A finer k-mesh moved such values by under 0.01 eV on average (under 1%), and by 0.17 eV at most.", "Energies are electronic ones, extrapolated to no smearing, with no zero-point, thermal or entropy terms and no spin–orbit coupling. They hold for this slab and coverage, and the slab's size wasn't varied for this case."], "doubts": ["Some of these results are doubtful; see the notes after them."], "reacting_bonds": {"site_and_mechanism": "the two bonds swap partners", "bonds_to_form": ["H162–Si11", "Si161–Cl159"], "bonds_to_break": ["H162–Si161", "Si11–Cl159"]}, "outcome": "One saddle was found on the path.", "values": [{"quantity": "barrier", "definition": "The energy of the saddle less that of the path's start.", "eV": {"r²SCAN+rVV10": 1.53, "CCSD(T) on a cluster": 1.7, "HSE06-D3(BJ)": 1.5, "rev-vdW-DF2": 1.46, "RPBE": 2.02, "ωB97M-V": 1.63}, "agreement": "The slab's 4 methods with dispersion span 0.17 eV, or 11% of r²SCAN+rVV10's value.", "zero_point_term_to_add_eV": {"r²SCAN+rVV10": 0.01}}, {"quantity": "saddle's energy from the gas", "definition": "The energy of the saddle less that of the reactants apart. It's negative where the saddle lies below the gas's level.", "eV": {"r²SCAN+rVV10": 1.41, "CCSD(T) on a cluster": 1.55, "HSE06-D3(BJ)": 1.33, "rev-vdW-DF2": 1.34, "RPBE": 2.09, "ωB97M-V": 1.48}, "agreement": "The slab's 4 methods with dispersion agree on the sign, and span 0.15 eV, or 11% of r²SCAN+rVV10's value. RPBE, without dispersion, has the same sign as r²SCAN+rVV10.", "zero_point_term_to_add_eV": {"r²SCAN+rVV10": 0.04}}, {"quantity": "reverse barrier", "definition": "The energy of the saddle less that of the path's end.", "eV": {"r²SCAN+rVV10": 1.37, "CCSD(T) on a cluster": 1.67, "HSE06-D3(BJ)": 1.35, "rev-vdW-DF2": 1.26, "RPBE": 1.27, "ωB97M-V": 1.61}, "agreement": "The slab's 4 methods with dispersion span 0.35 eV, or 26% of r²SCAN+rVV10's value.", "zero_point_term_to_add_eV": {"r²SCAN+rVV10": -0.03}}, {"quantity": "largest rise", "definition": "Each method's own largest rise from one state to a later one, between the reactants and the products, among the states that it calculated. In r²SCAN+rVV10 it's from the path's start to the saddle.", "eV": {"r²SCAN+rVV10": 1.53, "CCSD(T) on a cluster": 1.7, "HSE06-D3(BJ)": 1.5, "rev-vdW-DF2": 1.46, "RPBE": 2.09, "ωB97M-V": 1.63}, "agreement": "The slab's 4 methods with dispersion span 0.17 eV, or 11% of r²SCAN+rVV10's value.", "zero_point_term_to_add_eV": {"r²SCAN+rVV10": 0.01}}, {"quantity": "adsorption energy", "definition": "The energy of the path's start less that of the reactants apart. It's negative where the gas binds, before it reacts. Only places near the reacting sites were searched.", "eV": {"r²SCAN+rVV10": -0.13, "CCSD(T) on a cluster": -0.15, "HSE06-D3(BJ)": -0.18, "rev-vdW-DF2": -0.13, "RPBE": 0.08, "ωB97M-V": -0.15}, "agreement": "The slab's 4 methods with dispersion agree on the sign, and span 0.05 eV, or 38% of r²SCAN+rVV10's value. RPBE, without dispersion, has the opposite sign to r²SCAN+rVV10.", "zero_point_term_to_add_eV": {"r²SCAN+rVV10": 0.03}}, {"quantity": "reaction energy", "definition": "The energy of the products apart less that of the reactants apart. It's negative where the step releases energy. The surface after was relaxed from this path's end, and may not be in its lowest form.", "eV": {"r²SCAN+rVV10": -0.02, "CCSD(T) on a cluster": -0.03, "HSE06-D3(BJ)": 0.03, "rev-vdW-DF2": 0.01, "RPBE": -0.19, "ωB97M-V": -0.02}, "agreement": "The slab's 4 methods with dispersion lie on both sides of zero, and span 0.05 eV.", "zero_point_term_to_add_eV": {"r²SCAN+rVV10": 0.03}}, {"quantity": "reaction energy before anything leaves", "definition": "The energy of the path's end less that of the reactants apart.", "eV": {"r²SCAN+rVV10": 0.04, "CCSD(T) on a cluster": -0.12, "HSE06-D3(BJ)": -0.03, "rev-vdW-DF2": 0.08, "RPBE": 0.83, "ωB97M-V": -0.13}, "agreement": "The slab's 4 methods with dispersion disagree on the sign, and span 0.21 eV. RPBE, without dispersion, has the same sign as r²SCAN+rVV10. CCSD(T) on a cluster has the opposite sign to r²SCAN+rVV10.", "zero_point_term_to_add_eV": {"r²SCAN+rVV10": 0.07}}, {"quantity": "desorption energy of what leaves", "definition": "The energy of the products apart less that of the path's end. It includes the surface's relaxation afterwards, and no barrier to it was searched for.", "eV": {"r²SCAN+rVV10": -0.05, "CCSD(T) on a cluster": 0.09, "HSE06-D3(BJ)": 0.05, "rev-vdW-DF2": -0.07, "RPBE": -1.02, "ωB97M-V": 0.11}, "agreement": "The slab's 4 methods with dispersion disagree on the sign, and span 0.18 eV. RPBE, without dispersion, has the same sign as r²SCAN+rVV10. CCSD(T) on a cluster has the opposite sign to r²SCAN+rVV10.", "zero_point_term_to_add_eV": {"r²SCAN+rVV10": -0.04}}], "rate_constants": {"about": "log₁₀ of rates in s⁻¹ over one saddle at one site, by harmonic transition-state theory. Each takes its method's energies, and r²SCAN+rVV10's quantum vibrations of the atoms that the zero-point terms cover, with those under 50 cm⁻¹ raised to that. The spread is that of the methods with dispersion. It isn't the whole error, since tunnelling, other paths, anharmonic motion and the other atoms' entropy are left out. None is given where a barrier is too low for the theory, or from a molecule that the method binds by under 3kT. They haven't been checked against measurements, and aren't rates of growth or etching.", "tables": [{"of": "From the gas over the saddle. It's for a free site and an ideal gas at 1 Torr, and holds while adsorbed molecules mostly desorb again. None is given where they would mostly fill the site.", "rates": [{"celsius": 400, "log10_per_second": {"r²SCAN+rVV10": -8.2, "CCSD(T) on a cluster": -9.3, "HSE06-D3(BJ)": -7.6, "rev-vdW-DF2": -7.7, "RPBE": -13.3, "ωB97M-V": -8.7}, "spread_in_decades": 1.7}, {"celsius": 600, "log10_per_second": {"r²SCAN+rVV10": -5.6, "CCSD(T) on a cluster": -6.4, "HSE06-D3(BJ)": -5.1, "rev-vdW-DF2": -5.2, "RPBE": -9.5, "ωB97M-V": -6.0}, "spread_in_decades": 1.3}, {"celsius": 800, "log10_per_second": {"r²SCAN+rVV10": -3.9, "CCSD(T) on a cluster": -4.6, "HSE06-D3(BJ)": -3.5, "rev-vdW-DF2": -3.6, "RPBE": -7.1, "ωB97M-V": -4.2}, "spread_in_decades": 1.1}, {"celsius": 1000, "log10_per_second": {"r²SCAN+rVV10": -2.7, "CCSD(T) on a cluster": -3.3, "HSE06-D3(BJ)": -2.4, "rev-vdW-DF2": -2.5, "RPBE": -5.4, "ωB97M-V": -3.0}, "spread_in_decades": 0.9}]}]}, "states": {"about": "All of these are r²SCAN+rVV10's, unless a key names another method. An atom's number is its place in the cell, and a bonded neighbour is any atom within about 1.3 times the sum of the covalent radii, which at a saddle can be a mere contact. Energies count from the surface before the step, with any arriving gas far away. An imaginary wavenumber is from DFT's curvature along a direction that the optimiser's model gave, so its size is a lower limit. Stiff vibrations are the harmonic ones above 1300 cm⁻¹, of the atoms around the reacting bonds alone. Bader's charges are left out where their basins were doubtful, and on a slab with covalent bonds between like atoms, where their signs can mislead. Löwdin's are on another scale, and are too positive by the electrons that their orbitals miss, as their mean shows. A slab's gap and edges are those of the whole thin slab at its k-points, surface states and underside included, so they aren't the material's own. Those points omit Γ, so they can overstate even the slab's gap, and serve only to compare states. Where a molecule has no bound empty level, its LUMO is a state of its box. The dipole is the whole cell's, and is positive where its positive end is on top.", "in_order": [{"state": "the surface before the step", "is": "a minimum", "lengths_Å": {"Si11–Cl159": 2.05}, "bonded_neighbours_Å": {"Si11": "Cl159 2.05, Si27 2.34, Si12 2.41, Ge23 2.38", "Cl159": "Si11 2.05"}, "loewdin_charges_e": {"Si11": 0.4, "Cl159": -0.18, "mean of all atoms": 0.04}, "gap_eV": {"r²SCAN+rVV10": 1.8, "HSE06-D3(BJ)": 2.26}, "band_edges_from_the_vacuum_eV": {"r²SCAN+rVV10": {"highest_filled": -6.32, "lowest_empty": -4.52}, "HSE06-D3(BJ)": {"highest_filled": -6.64, "lowest_empty": -4.38}}, "dipole_e_Å": -1.31}, {"state": "the arriving gas", "is": "a molecule of SiH₄", "lengths_Å": {"H162–Si161": 1.48}, "stiff_vibrations_per_cm": [2237, 2242, 2243, 2244], "bonded_neighbours_Å": {"Si161": "H164 1.48, H163 1.48, H162 1.48, H165 1.48", "H162": "Si161 1.48"}, "loewdin_charges_e": {"Si161": 0.56, "H162": -0.08, "mean of all atoms": 0.05}, "homo_lumo_gap_eV": {"r²SCAN+rVV10": 8.81, "HSE06-D3(BJ)": 9.0}}, {"state": "the path's start", "is": "a minimum", "energy_eV": -0.13, "lengths_Å": {"H162–Si11": 4.69, "Si161–Cl159": 3.66, "H162–Si161": 1.48, "Si11–Cl159": 2.06}, "stiff_vibrations_per_cm": [2233, 2238, 2238, 2249], "bonded_neighbours_Å": {"Si11": "Cl159 2.06, Si27 2.34, Si12 2.41, Ge23 2.38", "Cl159": "Si11 2.06", "Si161": "H162 1.48, H165 1.48, H163 1.48, H164 1.48", "H162": "Si161 1.48"}, "loewdin_charges_e": {"Si11": 0.4, "Cl159": -0.18, "Si161": 0.54, "H162": -0.09, "mean of all atoms": 0.04}, "gap_eV": {"r²SCAN+rVV10": 1.8, "HSE06-D3(BJ)": 2.26}, "dipole_e_Å": -1.33}, {"state": "the saddle", "is": "a saddle", "energy_eV": 1.41, "lengths_Å": {"H162–Si11": 1.62, "Si161–Cl159": 2.45, "H162–Si161": 1.73, "Si11–Cl159": 2.39}, "angles_deg": {"Si161–H162–Si11": 133, "Cl159–Si11–H162": 75, "H162–Si161–Cl159": 72, "Si11–Cl159–Si161": 79}, "imaginary_wavenumber_per_cm": 315, "stiff_vibrations_per_cm": [1654, 2188, 2240, 2288], "bonded_neighbours_Å": {"Si11": "H162 1.62, Si27 2.33, Si12 2.45, Ge23 2.39, Cl159 2.39", "Cl159": "Si11 2.39, Si161 2.45", "Si161": "H164 1.47, H163 1.48, H165 1.49, H162 1.73, Cl159 2.45", "H162": "Si11 1.62, Si161 1.73"}, "loewdin_charges_e": {"Si11": 0.36, "Cl159": -0.29, "Si161": 0.73, "H162": -0.12, "mean of all atoms": 0.04}, "gap_eV": {"r²SCAN+rVV10": 1.74, "HSE06-D3(BJ)": 2.2}, "dipole_e_Å": -1.07}, {"state": "the path's end", "is": "a minimum", "energy_eV": 0.04, "lengths_Å": {"H162–Si11": 1.48, "Si161–Cl159": 2.08, "H162–Si161": 3.0, "Si11–Cl159": 3.39}, "stiff_vibrations_per_cm": [2212, 2251, 2268, 2271], "bonded_neighbours_Å": {"Si11": "H162 1.48, Si27 2.34, Si12 2.38, Ge23 2.38", "Cl159": "Si161 2.08", "Si161": "H163 1.48, H164 1.48, H165 1.48, Cl159 2.08", "H162": "Si11 1.48"}, "loewdin_charges_e": {"Si11": 0.2, "Cl159": -0.25, "Si161": 0.76, "H162": -0.04, "mean of all atoms": 0.04}, "gap_eV": {"r²SCAN+rVV10": 1.83, "HSE06-D3(BJ)": 2.28}, "dipole_e_Å": -1.0}, {"state": "the surface after the step", "is": "a minimum", "lengths_Å": {"H162–Si11": 1.49}, "stiff_vibrations_per_cm": [2196], "bonded_neighbours_Å": {"Si11": "H162 1.49, Si27 2.34, Si12 2.40, Ge23 2.38", "H162": "Si11 1.49"}, "loewdin_charges_e": {"Si11": 0.18, "H162": -0.01, "mean of all atoms": 0.04}, "gap_eV": {"r²SCAN+rVV10": 1.82, "HSE06-D3(BJ)": 2.28}, "band_edges_from_the_vacuum_eV": {"r²SCAN+rVV10": {"highest_filled": -6.3, "lowest_empty": -4.48}, "HSE06-D3(BJ)": {"highest_filled": -6.61, "lowest_empty": -4.34}}, "dipole_e_Å": -1.27}, {"state": "the leaving gas", "is": "a molecule of SiH₃Cl", "lengths_Å": {"Si161–Cl159": 2.05}, "stiff_vibrations_per_cm": [2247, 2256, 2257], "bonded_neighbours_Å": {"Cl159": "Si161 2.05", "Si161": "H163 1.48, H164 1.48, H165 1.48, Cl159 2.05"}, "loewdin_charges_e": {"Cl159": -0.26, "Si161": 0.8, "mean of all atoms": 0.06}, "homo_lumo_gap_eV": {"r²SCAN+rVV10": 7.31, "HSE06-D3(BJ)": 7.88}}]}, "structures": {"about": "Positions in Å of the reacting groups and the atoms that hold them, with the vacuum along +z. The slab is periodic in its plane, so two bonded atoms may be printed a cell apart. The minima and saddles are r²SCAN+rVV10's.", "the path's start": "Si11 8.43 7.75 15.18; Si12 10.85 7.70 15.15; Ge23 7.78 5.81 13.96; Si27 7.82 9.62 13.92; Cl159 7.72 7.75 17.11; Si161 9.12 9.09 20.21; H162 9.87 9.80 19.14; H163 7.67 9.37 20.06; H164 9.36 7.64 20.11; H165 9.57 9.58 21.54", "the saddle": "Si11 8.38 7.78 15.19; Si12 10.82 7.68 15.11; Ge23 7.81 5.82 13.95; Si27 7.84 9.62 13.87; Cl159 6.22 7.73 16.22; Si161 7.67 8.15 18.16; H162 8.66 8.17 16.74; H163 6.46 8.77 18.73; H164 7.83 6.72 18.48; H165 8.82 8.95 18.67", "the path's end": "Si11 8.51 7.72 15.20; Si12 10.89 7.69 15.11; Ge23 7.79 5.82 13.96; Si27 7.85 9.61 14.00; Cl159 5.83 9.26 16.58; Si161 6.11 8.69 18.56; H162 8.15 7.63 16.63; H163 4.95 9.17 19.33; H164 6.22 7.22 18.58; H165 7.36 9.33 19.01"}, "notes_on_the_results": {"doubts": ["The products apart lie below the path's end, so the surface or the molecule has rearranged, and the desorption energy is no plain binding energy."]}, "run_times": ["relaxations with the learned potential PET-MAD and D3(BJ) (160 atoms): 29 s on 8 vCPUs (AMD EPYC).", "search for the step's paths with the learned potential PET-MAD and D3(BJ) (165 atoms): 1,962 s on 16 vCPUs (AMD EPYC).", "r²SCAN+rVV10 relaxation in our DFT code, with the learned potential PET-MAD choosing the steps, 3 runs (160 to 165 atoms): 89 to 141 s each on 16 vCPUs (AMD EPYC, Intel Xeon).", "r²SCAN+rVV10 single point in our DFT code, with a search for lower electronic states, 6 runs (160 to 165 atoms): 132 to 497 s each on 16 vCPUs (AMD EPYC, Intel Xeon).", "r²SCAN+rVV10 relaxation of a molecule in our DFT code, with the learned potential PET-MAD choosing the steps, 2 runs (5 atoms): 19 s each on 8 vCPUs (AMD EPYC).", "r²SCAN+rVV10 single point of a molecule in our DFT code, with a search for lower electronic states, 2 runs (5 atoms): 20 to 22 s each on 8 vCPUs (AMD EPYC).", "r²SCAN+rVV10 search for saddles and their ends in our DFT code, with the learned potential PET-MAD choosing the steps (165 atoms): 633 s on 16 vCPUs (AMD EPYC).", "rev-vdW-DF2 single point of a molecule in our DFT code, with a search for lower electronic states, 2 runs (5 atoms): 10 to 17 s each on 8 vCPUs (AMD EPYC).", "RPBE single point of a molecule in our DFT code, with a search for lower electronic states, 2 runs (5 atoms): 6 to 11 s each on 8 vCPUs (AMD EPYC).", "HSE06-D3(BJ) single point of a molecule in our DFT code, with a search for lower electronic states, 2 runs (5 atoms): 15 to 16 s each on 8 vCPUs (AMD EPYC).", "ωB97M-V single point of a molecule in our DFT code, with a search for lower electronic states, 2 runs (5 atoms): 37 to 49 s each on 8 vCPUs (AMD EPYC).", "rev-vdW-DF2 single point in our DFT code, with a search for lower electronic states (160 atoms): 110 s on 16 vCPUs (AMD EPYC).", "RPBE single point in our DFT code, with a search for lower electronic states (160 atoms): 73 s on 16 vCPUs (AMD EPYC).", "HSE06-D3(BJ) single point in our DFT code, with a search for lower electronic states (160 atoms): 27 s on one H200.", "ωB97M-V single point in our DFT code, with a search for lower electronic states (160 atoms): 87 s on one H200.", "rev-vdW-DF2 single points on 4 structures in our DFT code, with a search for lower electronic states (165 atoms): 524 s on 16 vCPUs (AMD EPYC).", "RPBE single points on 4 structures in our DFT code, with a search for lower electronic states (165 atoms): 395 s on 16 vCPUs (AMD EPYC).", "HSE06-D3(BJ) single points on 4 structures in our DFT code, with a search for lower electronic states (165 atoms): 101 s on one H200.", "ωB97M-V single points on 4 structures in our DFT code, with a search for lower electronic states (165 atoms): 370 s on one H200.", "r²SCAN+rVV10 force constants by finite differences in our DFT code, 5 runs (160 to 165 atoms): 485 to 1,481 s each on 16 vCPUs (AMD EPYC).", "r²SCAN+rVV10 force constants by finite differences in our DFT code, 2 runs (5 atoms): 48 to 81 s each on 8 vCPUs (AMD EPYC).", "single points of a molecule or a capped cluster in HSE06-D3(BJ), ωB97M-V, r²SCAN+rVV10, in a triple-zeta basis, in our DFT code, 7 runs (5 to 19 atoms): 3 to 16 s each on 8 vCPUs (AMD EPYC).", "CCSD(T) of a molecule or a capped cluster in a triple-zeta basis, with MP2 in a quadruple-zeta one, in our DFT code, 4 runs (14 to 19 atoms): 48 to 74 s each on 16 vCPUs (AMD EPYC, Intel Xeon).", "CCSD(T) of a molecule or a capped cluster in a triple-zeta basis, with MP2 in a quadruple-zeta one, in our DFT code, 3 runs (5 to 14 atoms): 4 to 46 s each on 8 vCPUs (AMD EPYC)."]}